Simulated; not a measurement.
{"formula": "AuIn8Bi2", "space_group": "C2/m", "property": "Bader charges", "method": {"name": "r²SCAN, with Bader's analysis of the density", "program": "our DFT code", "known_error": "In our tests on over 100 crystals, our DFT code's and VASP's mean charges of an element differed by 0.01 e in the median, and by about 0.3 e at most, in perchlorates, where our DFT code's match a calculation with all the electrons."}, "notes": ["Sites are numbered by element in the order of the structure's list, and are given only where an element's atoms differ by 0.05 e or more.", "A Bader charge is not an oxidation state: in a salt it's usually smaller, and in an alloy it also counts how the atoms share the space.", "Our own script averages the atoms' charges, and gives any maximum of the density on a bond between two like atoms of a non-metal or metalloid to those atoms.", "Electrons between the atoms, as in an electride, count as an atom's unless the density has a maximum there.", "The values leave out spin–orbit coupling."], "caution": "The crystal's structure or ground state is in some doubt; see the notes after the results.", "values": {"mean_charges_e": {"Au": -1.03, "In": 0.21, "Bi": -0.31}, "charges_of_unlike_sites_e": {"In1": 0.17, "In2": 0.2, "In3": 0.09, "In4": 0.37}, "mean_basin_volumes_Å3": {"Au": 26.4, "In": 26.7, "Bi": 37.8}}, "structure": {"cell": {"a": 18.628, "b": 4.562, "c": 7.598, "beta": 101.95}, "sites": [["Au", "2a", 0, 0, 0], ["In", "4i", 0.1233, 0, 0.8466], ["In", "4i", 0.137, 0, 0.2767], ["In", "4i", 0.2855, 0, 0.8829], ["In", "4i", 0.4962, 0, 0.7627], ["Bi", "4i", 0.3641, 0, 0.4277]], "relaxed_in": "r²SCAN", "starting_structure": "a calculated one from the Alexandria database"}, "ground_state": {"method": "r²SCAN", "program": "our DFT code", "energy_above_hull_meV_per_atom": 79, "magnetic_order": "none"}, "notes_on_the_results": {"notes": ["The remaining notes are on the crystal's structure and ground state.", "Started from a learned potential's guess instead, DFT relaxes the crystal into another form, with space group Immm and 28.10 Å³ per atom, which is 4 meV per atom lower."]}, "run_times": {"this_property": ["Our DFT code, r²SCAN single point with Bader charges (11 atoms, 336 k-points): 21 s on 16 vCPUs (AMD EPYC)."]}}